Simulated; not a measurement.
{"series": "Zr(CH3O)(MeCp)2(CH3)* (MeCp is methylcyclopentadienyl, C6H7), on the clean faces of conductors", "what_changes": "the face", "about": "These values are gathered from the members' own records, and the series may have further members that aren't given here. A pair of members is compared in the methods that have both. The methods disagree on it if two put it in opposite orders, each by more than any stated margin, and it's otherwise too close to tell if one is within that margin. Signs are counted likewise. A percentage is null where the mean size is within the margin. Agreement between methods doesn't show that they're right.", "quantities": [{"quantity": "the energy of Zr(CH3O)(MeCp)2(CH3)(g) → Zr(CH3O)(MeCp)2(CH3)*, in eV", "methods_and_checks": ["Plane-wave PAW DFT. rev-vdW-DF2 made the structures and vibrations, from starts that learned potentials proposed, and r²SCAN+rVV10, optB88-vdW and RPBE are single points on those structures. optB88-vdW is close kin to rev-vdW-DF2, so their agreement shows little, and RPBE has no dispersion, so it binds large fragments too weakly. A star marks what is adsorbed. Each fragment is alone in its cell on a clean face, where a film that grows is crowded and rough. Energies are electronic, with no zero-point energy unless they say so. Against 9 binding energies of H, O and small molecules on Ru, Rh and Ir, derived from measurements, the mean absolute error was 0.33 eV (29% of the mean size) in rev-vdW-DF2, 0.49 (43%) in r²SCAN+rVV10, 0.33 (29%) in optB88-vdW and 0.29 (25%) in RPBE. In rev-vdW-DF2, all of them were too strong. RPBE's error is mostly that of NH₃ and two alkanes, which it binds too weakly or not at all. In rev-vdW-DF2, 7 differences between them of over 0.2 eV (0.61 on average) were 25% off, and 100% had the right sign. So rev-vdW-DF2 missed our pass mark (0.2 eV and 25%, with differences under 50% off and 85% right in sign). Trends between faces are barely tested. No measured case had a halogen, a precursor or a large ligand, or was on Mo or a compound. In all 26 whole reactions that were checked against tabulated enthalpies (of metal halides, carbonyls and RuO₄), all four methods put the way from the gaseous precursor to the film too far uphill, by a mean 1.6 to 1.9 eV a molecule (47% to 57% of the mean size). Their spread doesn't show this error, and how it's shared among the steps is unknown."], "members": [{"member": "D0₂₃-ZrAl₃(110)", "rev-vdW-DF2": -1.31, "r²SCAN+rVV10": -1.42, "optB88-vdW": -1.47, "RPBE": 0.22}, {"member": "ZrSi₂(021)", "rev-vdW-DF2": -1.42, "r²SCAN+rVV10": -1.62, "optB88-vdW": -1.5, "RPBE": 0.06}], "agreement": {"margin": 0.05, "all methods but RPBE": {"on_each_member's_sign": {"agree": 2, "disagree": 0}, "on_each_pair's_order": {"agree": 0, "disagree": 0, "too_close_to_tell": 1}}, "all methods": {"on_each_member's_sign": {"agree": 0, "disagree": 2}, "on_each_pair's_order": {"agree": 0, "disagree": 0, "too_close_to_tell": 1}}, "r²SCAN+rVV10 against rev-vdW-DF2": {"on_each_member's_sign": {"agree": 2, "disagree": 0}, "on_each_pair's_order": {"agree": 1, "disagree": 0}, "mean_difference": -0.155, "mean_absolute_difference_as_percent_of_the_mean_size": 11.4, "mean_absolute_difference_in_changes_between_members_as_percent_of_their_mean_size": 81.8}, "optB88-vdW against rev-vdW-DF2": {"on_each_member's_sign": {"agree": 2, "disagree": 0}, "on_each_pair's_order": {"agree": 0, "disagree": 0, "too_close_to_tell": 1}, "mean_difference": -0.12, "mean_absolute_difference_as_percent_of_the_mean_size": 8.8, "mean_absolute_difference_in_changes_between_members_as_percent_of_their_mean_size": 72.7}, "RPBE against rev-vdW-DF2": {"on_each_member's_sign": {"agree": 0, "disagree": 2}, "on_each_pair's_order": {"agree": 1, "disagree": 0}, "mean_difference": 1.5, "mean_absolute_difference_as_percent_of_the_mean_size": 110.3, "mean_absolute_difference_in_changes_between_members_as_percent_of_their_mean_size": 45.5}}}]}